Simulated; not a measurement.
{"formula": "TlCuF2", "space_group": "P2_1/m", "property": "spin–orbit splittings at the band edges", "method": {"name": "r²SCAN with spin–orbit coupling", "program": "dft", "known_error": "In our tests on 11 semiconductors with no atom heavier than tellurium, r²SCAN's split-off energies were typically 5% under the measured ones (in Carrier and Wei, arXiv:cond-mat/0403409), while its gaps are usually too narrow, and its spin splittings have had only one test against measurement (Sakano et al., arXiv:1205.3005)."}, "notes": ["The bands, and so the gap, were made self-consistent with spin–orbit coupling, with no atom moved.", "The crystal has an inversion, which with time reversal keeps every level twofold, so no band's spins are split.", "Coordinates of k are in the reciprocal axes of the conventional cell.", "The remaining notes are on the crystal's structure and ground state.", "r²SCAN+rVV10 puts Cu's and Ag's filled d levels too high, so such a compound's gap is typically 1 to 2 eV too narrow, and can close."], "values": {"r²SCAN_gap_without_the_coupling_eV": 2.25, "r²SCAN_gap_with_the_coupling_eV": 2.17, "valence_top_at": "near k = (0.29, 0.25, −0.13)", "conduction_bottom_at": "near k = (0.31, 0, 0.35)", "valence_spin_splitting_meV": 0, "valence_spin_splitting_coefficient_α_eV_Å": 0, "conduction_spin_splitting_meV": 0, "conduction_spin_splitting_coefficient_α_eV_Å": 0}, "structure": {"cell": {"a": 6.361, "b": 3.723, "c": 6.457, "beta": 112.32}, "sites": [["Tl", "2e", 0.1481, 0.25, 0.3251], ["Cu", "2e", 0.3926, 0.25, 0.8541], ["F", "2e", 0.1505, 0.25, 0.9374], ["F", "2e", 0.5895, 0.25, 0.712]], "relaxed_in": "r²SCAN+rVV10", "starting_structure": "a calculated one from the Alexandria database"}, "ground_state": {"method": "r²SCAN+rVV10", "program": "dft", "energy_above_hull_meV_per_atom": 149, "magnetic_order": "none"}, "notes_on_the_results": {"notes": ["Without the coupling, neither edge is a threefold level that lies clear of the other bands, so no split-off energy is given."]}, "run_times": {"this_property": ["r²SCAN single point, 2 runs (8 atoms): 12 s (72 k-points) and 23 s (270 k-points) on 4 vCPUs (Intel Xeon).", "r²SCAN single point with band energies, 3 runs (8 atoms, 72 k-points): from 14 s (bands at 139 k-points) to 23 s (bands at 59 k-points) on 4 vCPUs (Intel Xeon), summing to 53 s.", "r²SCAN+SOC single point with band energies (8 atoms, 72 k-points, with a search for the band edges over many further k-points): 5 s on 16 vCPUs (AMD EPYC).", "Together these used 7.2 vCPU-minutes."]}}